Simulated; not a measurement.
{"subject": "A step of wet etching: the Si–O bond of Si(OSiH₃)(OH)₂–OSiH₃, attacked in water by OH⁻, with 1 further water molecule", "context": "The cluster is a free molecule that stands for one site of SiO₂, with no lattice to hold it. The etchant is met in TMAH, KOH and ammonia baths. Clusters and etchants are crossed systematically, so this needn't be a workable etch, and one step's rate isn't a film's etch rate.", "cluster_smiles": "O[Si:1](O)(O[SiH3])[O:2][SiH3]", "etchant_smiles": "[OH-:3]", "numbered_atoms": "1 is the centre, 2 leaves it, and 3 or an atom like it attacks. Protons on N, O, S and halogens are free to move, so the names are of the starting forms.", "total_charge": -1, "method": {"search": "A learned potential (OrbMol-v2), with a correction for the solvent that we fitted to DFT, searched at random for the complexes, intermediates and saddles, with protons passing directly or by way of the other molecules. It kept only paths on which the named etchant breaks the named bond, though a water may bind the centre too, and which leave the cluster's other bonds whole. So an attack by another of the molecules, on another bond or on a capping group may be faster. Most of that search ran on a quicker network that we taught to copy the potential, which then refined the lowest. All structures are closed shells, so no path by way of radicals, or of the solid's own electrons and holes, was searched.", "structures_and_vibrations": "B3LYP-D4 in PySCF, in a C-PCM continuum of water with SMD's radii (but at least 2 Å for metals), then converged the lowest candidates, followed each saddle downhill to both its ends by relaxations in short steps, and gave the vibrations, by differences of its forces. Its basis is def2-SVP on H to F, and def2-TZVP on heavier atoms without the main groups' f functions, with diffuse functions on N, chalcogens and halogens. Every structure, vibration and energy here is from DFT or beyond. ", "energies": "Final energies are single points by PySCF, in the def2-TZVPD basis with density fitting, in SMD's continuum of water at 25 °C, with SMD18's radii for Br and I and at least 2 Å for each metal. Elements past Kr have def2's scalar-relativistic core potentials, and there is no other relativity, no spin–orbit coupling and no counterpoise correction. The second continuum is C-PCM, with 1.2 times the van der Waals radii (1.32 Å for H, and at least 2.4 Å for metals) and no surface tensions. The values in a vacuum are on the same structures. There most ions with two or more negative charges don't bind their last electrons, which only the basis holds in. CCSD(T) is a composite estimate of its basis limit in a vacuum, with ωB97M-V's solvation energy added: Hartree–Fock in quadruple zeta, MP2's correlation extrapolated from triple and quadruple zeta (both by PySCF), and Psi4's DLPNO-CCSD(T) less its local MP2 in triple zeta, with its normal cut-offs, but for a tight one on pairs and looser ones on triples. The bases are jun-cc-pV(n+d)Z for H, B to F and Al to Cl, cc-pwCVnZ for the d block, and aug-cc-pwCVnZ less its highest diffuse shell for the heavier p block, with core potentials from Cu on. The d block's outer cores and the heavier p block's d shells are correlated, and other cores are frozen. On 14 small reactions of ours, the local approximation was 0.014 eV (0.6% of their mean size) from canonical CCSD(T) on average, and at most 0.04 eV (3%), and bound every complex a little too weakly.", "charges_and_bond_orders": "Charges, Wiberg's bond orders (both in intrinsic atomic orbitals) and frontier levels are ωB97M-V's in SMD. Atoms are numbered by their lines in that point's own structure, and angles are in degrees.", "free_energies": "A free energy adds to each method's energy the zero-point and thermal terms of a rigid rotor and harmonic oscillator, with Grimme's free-rotor entropy for soft modes, at 1 mol/L. Each state is the lowest arrangement that was found for it, with no symmetry number or entropy of conformers, so values are for one bond. Changes of conformer and of hydrogen bonds, the moves of protons away from an intermediate's centre or within the reactants' and products' complexes, and a metal's uptake of water are all taken to be fast.", "barriers_and_rates": "The barrier is the largest rise in free energy along the path, from the separate reactants, their complex, or any intermediate that is reached before that rise's top. B3LYP-D4, with estimated thermal terms, judges which minima off the path are so reached. But where such a minimum seemed deep enough to raise the barrier, and its way in lay within about 30 kJ/mol of that top, ωB97M-V at 25 °C settles it for all methods. Every method's barrier is along the path that is lowest by ωB97M-V, which needn't be its own lowest. Rates are Eyring's, with no tunnelling or recrossing. The continuum is that of pure water at 25 °C at every temperature, which is a rough stand-in for a hot or concentrated bath, and its own entropy is counted in the energy. Bringing molecules together costs a gas's entropy here, so a barrier from the separate reactants probably grows too fast with temperature, by roughly 15 kJ/mol in 100 K, and these rates give no reliable activation energy."}, "known_errors": "These calculations missed their check against measurements, in every method. On 31 measured rates of molecules in water, ωB97M-V's barriers are 13 kJ/mol (17%) off on average, which is over a hundredfold in rate. It orders 49 of 53 clearly different pairs of molecules' rates rightly, but its differences are about as far off as the measured ones are large. Against 19 etch rates of Si, Ge and their compounds, each taken as one site's barrier, it's 27 kJ/mol (30%) off, and orders only 16 of 21 clear pairs rightly, so it doesn't predict selectivities. Its 22 activation energies are 30 kJ/mol (51%) too low on average. No molecule tested an oxidation, fluoride's attack on Si, or any bond of Si or Ge but Si–O, and nothing tested HfO₂, ZrO₂, a low-k film or any III–V compound but AlN. For Si–O bonds, ωB97M-V's barriers are 13 kJ/mol (19%) too high on average for four methylsiloxanes with H₃O⁺ and OH⁻, but 30 (30%) too low against six etch rates of silica. The continuum alone hydrates a small ion too weakly, so with few waters the separate reactants lie too high, by tens of kJ/mol where there are none, and the levels above them are too low. The barrier can still be much higher, with so little water to carry a proton or hydrate the group that leaves. Water's own path also runs in such a bath, so a barrier above water's doesn't mean that this etchant slows the step. In our own tests, three new searches in place of the one, with an earlier and less thorough way of following them up, moved 102 barriers by 4 kJ/mol (6%) on average, 13 of them by over 10, and by at most 26. Converging and vibrating the structures again in a triple-zeta basis on every atom moved 21 smaller cases' barriers by 1.2 kJ/mol (1.4%) on average, and by at most 4. The forces leave out the grid's response. Adding it, on a finer grid, moved 34 structures' free energies by 0.3 kJ/mol on average (0.4% of a typical barrier), and by at most 3.", "separate_reactants": {"about": "The zero of every level is the cluster alone at 1 mol/L, and the etchant together with its waters at 1 mol/L, each in the continuum.", "cluster": {"centre": "Si2", "centre's_charge": 1.96, "centre's_neighbours": [{"atoms": "Si2–O6", "group": "O(Si), which leaves", "length_ang": 1.619, "bond_order": 0.73, "charge": -1.02, "hydrogen_bonds_accepted": 0}, {"atoms": "Si2–O1", "group": "OH", "length_ang": 1.633, "bond_order": 0.76, "charge": -0.91, "hydrogen_bonds_accepted": 0, "angle_from_the_leaving_atom": 105}, {"atoms": "Si2–O3", "group": "OH", "length_ang": 1.636, "bond_order": 0.75, "charge": -0.91, "hydrogen_bonds_accepted": 0, "angle_from_the_leaving_atom": 112}, {"atoms": "Si2–O4", "group": "O(Si)", "length_ang": 1.619, "bond_order": 0.72, "charge": -1.02, "hydrogen_bonds_accepted": 0, "angle_from_the_leaving_atom": 111}], "highest_filled_eV": -11.099, "lowest_empty_eV": 0.637, "imaginary_modes_counted_as_real_per_cm": ["16i"]}, "etchant_with_its_waters": {"molecules": "OH⁻ + H₂O", "highest_filled_eV": -9.357}}, "mechanism": "associative: the centre takes a new group, and the bond breaks afterwards", "lowest_path_found": [{"point": "the reactants' complex", "molecules": "Si₃H₇O₄⁻ + 2 H₂O", "free_energy_at_25_C_kJ_per_mol": {"ωB97M-V": -31.6, "PBE0-D3(BJ)": -33.6, "r²SCAN-D4": -37.6, "LC-ωPBE-D3(BJ)": -26.7, "CCSD(T)": -30.9, "ωB97M-V in C-PCM": -44.4}, "energy_without_thermal_terms_by_ωB97M-V_kJ_per_mol": -92.1, "centre": "Si2", "centre's_charge": 1.86, "centre's_neighbours": [{"atoms": "Si2–O6", "group": "O(Si), which leaves", "length_ang": 1.656, "bond_order": 0.66, "charge": -1.03, "hydrogen_bonds_accepted": 0}, {"atoms": "Si2–O1", "group": "OH", "length_ang": 1.652, "bond_order": 0.72, "charge": -0.95, "hydrogen_bonds_accepted": 0, "angle_from_the_leaving_atom": 104}, {"atoms": "Si2–O3", "group": "O", "length_ang": 1.577, "bond_order": 1.03, "charge": -1.14, "hydrogen_bonds_accepted": 1, "angle_from_the_leaving_atom": 114}, {"atoms": "Si2–O4", "group": "O(Si)", "length_ang": 1.669, "bond_order": 0.63, "charge": -1.04, "hydrogen_bonds_accepted": 0, "angle_from_the_leaving_atom": 104}]}, {"point": "saddle 1", "what": "Between the two ends of its descents, Si2–O8 forms and H11 moves from O8 to O3.", "unstable_mode_per_cm": "211i", "that_mode_mostly_changes": ["Si2–O8"], "free_energy_at_25_C_kJ_per_mol": {"ωB97M-V": 20.0, "PBE0-D3(BJ)": 23.8, "r²SCAN-D4": 15.2, "LC-ωPBE-D3(BJ)": 27.3, "CCSD(T)": 25.6, "ωB97M-V in C-PCM": 2.1}, "energy_without_thermal_terms_by_ωB97M-V_kJ_per_mol": -45.2, "centre": "Si2", "centre's_charge": 1.89, "centre's_neighbours": [{"atoms": "Si2–O6", "group": "O(Si), which leaves", "length_ang": 1.675, "bond_order": 0.64, "charge": -1.03, "hydrogen_bonds_accepted": 0}, {"atoms": "Si2–O1", "group": "OH", "length_ang": 1.644, "bond_order": 0.75, "charge": -0.93, "hydrogen_bonds_accepted": 0, "angle_from_the_leaving_atom": 99}, {"atoms": "Si2–O3", "group": "OH", "length_ang": 1.653, "bond_order": 0.74, "charge": -0.93, "hydrogen_bonds_accepted": 0, "angle_from_the_leaving_atom": 98}, {"atoms": "Si2–O4", "group": "O(Si)", "length_ang": 1.648, "bond_order": 0.68, "charge": -1.02, "hydrogen_bonds_accepted": 0, "angle_from_the_leaving_atom": 99}, {"atoms": "Si2–O8", "group": "OH", "length_ang": 2.368, "bond_order": 0.21, "charge": -0.97, "hydrogen_bonds_accepted": 1, "angle_from_the_leaving_atom": 174}]}, {"point": "intermediate 1", "what": "an adduct", "molecules": "Si₃H₉O₅⁻ + H₂O", "free_energy_at_25_C_kJ_per_mol": {"ωB97M-V": -29.3, "PBE0-D3(BJ)": -21.7, "r²SCAN-D4": -29.5, "LC-ωPBE-D3(BJ)": -23.1, "CCSD(T)": -28.1, "ωB97M-V in C-PCM": -44.4}, "energy_without_thermal_terms_by_ωB97M-V_kJ_per_mol": -95.0, "centre": "Si2", "centre's_charge": 1.85, "centre's_neighbours": [{"atoms": "Si2–O6", "group": "O(Si), which leaves", "length_ang": 1.784, "bond_order": 0.51, "charge": -1.01, "hydrogen_bonds_accepted": 1}, {"atoms": "Si2–O1", "group": "OH", "length_ang": 1.691, "bond_order": 0.67, "charge": -0.92, "hydrogen_bonds_accepted": 0, "angle_from_the_leaving_atom": 89}, {"atoms": "Si2–O3", "group": "OH", "length_ang": 1.691, "bond_order": 0.67, "charge": -0.92, "hydrogen_bonds_accepted": 0, "angle_from_the_leaving_atom": 90}, {"atoms": "Si2–O4", "group": "O(Si)", "length_ang": 1.773, "bond_order": 0.54, "charge": -1.05, "hydrogen_bonds_accepted": 0, "angle_from_the_leaving_atom": 180}, {"atoms": "Si2–O8", "group": "OH", "length_ang": 1.691, "bond_order": 0.68, "charge": -0.93, "hydrogen_bonds_accepted": 0, "angle_from_the_leaving_atom": 89}]}, {"point": "saddle 2", "what": "Between the two ends of its descents, Si2–O6 breaks.", "unstable_mode_per_cm": "161i", "that_mode_mostly_changes": ["Si2–O6"], "free_energy_at_25_C_kJ_per_mol": {"ωB97M-V": -1.5, "PBE0-D3(BJ)": 2.3, "r²SCAN-D4": -6.9, "LC-ωPBE-D3(BJ)": 6.7, "CCSD(T)": 1.5, "ωB97M-V in C-PCM": -19.1}, "energy_without_thermal_terms_by_ωB97M-V_kJ_per_mol": -67.0, "centre": "Si2", "centre's_charge": 1.88, "centre's_neighbours": [{"atoms": "Si2–O6", "group": "O(Si), which leaves", "length_ang": 2.281, "bond_order": 0.24, "charge": -1.06, "hydrogen_bonds_accepted": 1}, {"atoms": "Si2–O1", "group": "OH", "length_ang": 1.659, "bond_order": 0.72, "charge": -0.91, "hydrogen_bonds_accepted": 0, "angle_from_the_leaving_atom": 82}, {"atoms": "Si2–O3", "group": "OH", "length_ang": 1.66, "bond_order": 0.72, "charge": -0.91, "hydrogen_bonds_accepted": 0, "angle_from_the_leaving_atom": 82}, {"atoms": "Si2–O4", "group": "O(Si)", "length_ang": 1.678, "bond_order": 0.62, "charge": -1.04, "hydrogen_bonds_accepted": 0, "angle_from_the_leaving_atom": 177}, {"atoms": "Si2–O8", "group": "OH", "length_ang": 1.648, "bond_order": 0.74, "charge": -0.93, "hydrogen_bonds_accepted": 0, "angle_from_the_leaving_atom": 85}]}, {"point": "the products' complex", "molecules": "Si₂H₆O₄ + SiH₃O⁻ + H₂O", "free_energy_at_25_C_kJ_per_mol": {"ωB97M-V": -31.0, "PBE0-D3(BJ)": -36.9, "r²SCAN-D4": -42.4, "LC-ωPBE-D3(BJ)": -28.4, "CCSD(T)": -28.5, "ωB97M-V in C-PCM": -46.8}, "energy_without_thermal_terms_by_ωB97M-V_kJ_per_mol": -92.2, "centre": "Si2", "centre's_charge": 1.93, "centre's_neighbours": [{"atoms": "Si2–O6", "group": "O(Si), which leaves", "length_ang": 3.471, "bond_order": 0, "charge": -1.08, "hydrogen_bonds_accepted": 2}, {"atoms": "Si2–O1", "group": "OH", "length_ang": 1.64, "bond_order": 0.74, "charge": -0.92, "hydrogen_bonds_accepted": 0}, {"atoms": "Si2–O3", "group": "OH", "length_ang": 1.621, "bond_order": 0.8, "charge": -0.97, "hydrogen_bonds_accepted": 0}, {"atoms": "Si2–O4", "group": "O(Si)", "length_ang": 1.637, "bond_order": 0.69, "charge": -1.03, "hydrogen_bonds_accepted": 0}, {"atoms": "Si2–O8", "group": "OH", "length_ang": 1.637, "bond_order": 0.75, "charge": -0.95, "hydrogen_bonds_accepted": 0}]}], "barrier": {"at_25_C_kJ_per_mol": {"ωB97M-V": 51.6, "PBE0-D3(BJ)": 57.3, "r²SCAN-D4": 52.8, "LC-ωPBE-D3(BJ)": 54.1, "CCSD(T)": 56.5, "ωB97M-V in C-PCM": 46.6}, "range_over_the_methods_kJ_per_mol": 10.7, "that_range_as_percent_of_ωB97M-V's_barrier": 21, "by_ωB97M-V_it_runs": "from the reactants' complex to saddle 1", "its_parts_by_ωB97M-V_kJ_per_mol": {"energy_in_a_vacuum": 19.8, "the_continuum": 27.1, "zero_point_energy": -1.5, "thermal_enthalpy": -3.7, "minus_T_times_entropy": 9.9}, "the_same_rise_by_the_structures'_B3LYP-D4_kJ_per_mol": 66.9}, "rates": [{"celsius": 25, "barrier_by_ωB97M-V_kJ_per_mol": 51.6, "log10_of_the_rate_per_second_with_1_mol_per_L_of_etchant": {"ωB97M-V": 3.8, "PBE0-D3(BJ)": 2.7, "r²SCAN-D4": 3.5, "LC-ωPBE-D3(BJ)": 3.3, "CCSD(T)": 2.9, "ωB97M-V in C-PCM": 4.6}, "log10_of_the_dilute_rate_constant_from_the_separate_reactants_by_ωB97M-V_L_per_mol_s": 9.3}, {"celsius": 80, "barrier_by_ωB97M-V_kJ_per_mol": 52.9, "log10_of_the_rate_per_second_with_1_mol_per_L_of_etchant": {"ωB97M-V": 5.0, "PBE0-D3(BJ)": 4.2, "r²SCAN-D4": 4.9, "LC-ωPBE-D3(BJ)": 4.7, "CCSD(T)": 4.3, "ωB97M-V in C-PCM": 5.8}}], "net_reaction": {"about": "That bond's reaction with the neutral reagent, between separate molecules in the continuum with no explicit water, each at 1 mol/L but for water, which is pure. Against eight measured equilibria, ωB97M-V's net reactions are 28 kJ/mol (109%) too favourable for the four in which HF replaces a borate's OH, and 6 (47%) off on average for the rest.", "smiles": "O + O[Si](O)(O[SiH3])O[SiH3] >> O[SiH3] + O[Si](O)(O)O[SiH3]", "free_energy_at_25_C_kJ_per_mol": {"ωB97M-V": 6.2, "PBE0-D3(BJ)": 7.0, "r²SCAN-D4": 5.2, "LC-ωPBE-D3(BJ)": 8.9, "CCSD(T)": 8.4, "ωB97M-V in C-PCM": 6.6}, "energy_without_thermal_terms_by_ωB97M-V_kJ_per_mol": 19.2}, "starts_in_the_search": 9878, "series": ["Si–OSiH₃, with OH or OSiH₃ on the centre, in which what changes is the number of OSiH₃ groups on the centre", "Si(OSiH₃)–OSiH₃, with OH or F on the centre, in which what changes is the number of F groups on the centre", "Si(OSiH₃)(OH)₂–OSiH₃ with each etchant"], "structures_ang": {"the separate cluster": ["O -2.441 0.734 0.450", "Si -0.810 0.674 0.385", "O -0.113 2.071 0.872", "O -0.294 0.429 -1.129", "Si 0.935 0.482 -2.228", "O -0.396 -0.566 1.340", "Si 0.429 -1.984 1.510", "H -2.897 1.464 0.005", "H -0.295 2.407 1.763", "H 0.892 1.777 -2.947", "H 2.237 0.339 -1.533", "H 0.745 -0.633 -3.183", "H 1.373 -1.848 2.644", "H 1.174 -2.278 0.263", "H -0.540 -3.069 1.789"], "the reactants' complex": ["O 0.808 1.519 -0.722", "Si -0.403 0.546 -0.163", "O -0.945 -0.523 -1.188", "O 0.167 -0.158 1.239", "Si 0.144 -1.647 1.929", "O -1.553 1.616 0.363", "Si -2.146 2.172 1.790", "O 0.702 -1.706 -2.786", "O 2.623 0.133 -2.254", "H 0.347 -1.616 -3.683", "H 0.021 -1.250 -2.175", "H -1.249 -2.123 2.127", "H 0.869 -2.635 1.090", "H 0.813 -1.549 3.249", "H -2.683 1.057 2.611", "H -1.090 2.869 2.568", "H -3.240 3.126 1.489", "H 1.998 -0.598 -2.509", "H 1.507 1.064 -1.253", "H 3.310 -0.297 -1.722"], "saddle 1": ["O 0.311 -0.415 -1.664", "Si -0.785 0.013 -0.515", "O -2.225 -0.791 -0.413", "O -0.147 0.643 0.868", "Si 1.040 0.316 1.956", "O -1.366 1.419 -1.216", "Si -1.127 3.019 -0.971", "O -0.189 -2.078 0.422", "O 1.914 -2.574 -0.870", "H 0.897 -1.183 -1.486", "H -1.995 -1.669 -0.047", "H 0.591 -0.675 2.964", "H 2.268 -0.178 1.289", "H 1.347 1.589 2.653", "H -1.733 3.471 0.308", "H -1.772 3.754 -2.087", "H 0.320 3.359 -0.950", "H -0.210 -2.150 1.386", "H 1.769 -3.381 -1.384", "H 1.093 -2.490 -0.244"], "intermediate 1": ["O 0.852 0.533 1.662", "Si -0.156 0.151 0.359", "O -0.314 -1.445 -0.176", "O -1.529 -0.084 1.455", "Si -2.566 -1.301 1.740", "O 1.226 0.399 -0.741", "Si 2.758 0.897 -0.490", "O -0.975 1.384 -0.459", "O 0.479 0.194 -3.357", "H 0.384 0.478 2.507", "H 0.352 -1.678 -0.837", "H -3.547 -0.850 2.766", "H -1.900 -2.522 2.274", "H -3.341 -1.701 0.532", "H 3.541 -0.038 0.362", "H 3.431 0.961 -1.816", "H 2.838 2.252 0.118", "H -1.862 1.508 -0.094", "H -0.408 0.579 -3.401", "H 0.736 0.282 -2.405"], "saddle 2": ["O 1.189 0.360 1.423", "Si -0.293 0.342 0.678", "O -0.812 1.683 -0.152", "O -1.202 0.608 2.063", "Si -2.486 -0.060 2.816", "O 1.015 0.084 -1.173", "Si 2.123 0.989 -1.922", "O -0.930 -1.116 0.250", "O 0.195 -2.184 -2.095", "H 1.903 0.172 0.797", "H -0.448 1.727 -1.048", "H -2.832 0.791 3.982", "H -3.670 -0.138 1.920", "H -2.183 -1.430 3.307", "H 3.307 1.284 -1.054", "H 2.647 0.323 -3.151", "H 1.582 2.318 -2.348", "H -0.592 -1.571 -0.550", "H 0.850 -2.869 -1.897", "H 0.637 -1.311 -1.846"], "the products' complex": ["O 2.119 1.833 2.124", "Si 1.198 0.792 1.253", "O -0.185 0.471 2.035", "O 0.899 1.586 -0.147", "Si 0.855 1.413 -1.783", "O -1.655 -1.105 0.697", "Si -2.601 -0.506 -0.461", "O 2.066 -0.561 0.947", "O 0.445 -2.542 0.137", "H 2.369 1.578 3.024", "H -0.832 -0.161 1.529", "H 0.345 0.070 -2.149", "H 2.218 1.585 -2.344", "H -0.040 2.456 -2.334", "H -2.299 0.927 -0.772", "H -2.465 -1.247 -1.755", "H -4.057 -0.552 -0.111", "H 1.542 -1.352 0.634", "H -0.417 -2.033 0.302", "H 0.496 -2.652 -0.825"]}, "run_times": ["search by a learned potential (OrbMol-v2) plus a model of solvation, 3 runs (12 to 20 atoms): 74 to 1,541 s each on 16 vCPUs (AMD EPYC, Intel Xeon).", "convergence of saddles, with the descents to their ends, by B3LYP-D4 in C-PCM water, in PySCF, 2 runs (20 atoms): 383 to 472 s each on 8 vCPUs (Intel Xeon).", "relaxation of the lowest candidates by B3LYP-D4 in C-PCM water, in PySCF, 3 runs (20 atoms): 219 to 557 s each on 8 vCPUs (AMD EPYC).", "vibrations by B3LYP-D4 in C-PCM water, in PySCF, 6 runs (15 to 20 atoms): 145 to 667 s each on 16 vCPUs (AMD EPYC).", "relaxation of the lowest candidates by B3LYP-D4 in C-PCM water, in PySCF, 5 runs (3 to 15 atoms): 17 to 315 s each on 4 vCPUs (AMD EPYC, Intel Xeon).", "search by a learned potential (OrbMol-v2) plus a model of solvation, 3 runs (3 to 6 atoms): 10 to 234 s each on 4 vCPUs (AMD EPYC).", "vibrations by B3LYP-D4 in C-PCM water, in PySCF, 4 runs (3 to 12 atoms): 7 to 177 s each on 4 vCPUs (AMD EPYC).", "def2-TZVPD single points in PySCF, in four functionals in SMD water, and in ωB97M-V also in C-PCM and a vacuum, 10 runs (3 to 20 atoms): 18 to 716 s each on 4 vCPUs (AMD EPYC)."]}